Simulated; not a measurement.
{"formula": "BaHgI4", "space_group": "I4_1/amd", "property": "orbital make-up of the electronic states", "method": {"name": "r²SCAN+rVV10, with Löwdin's projections of the states", "program": "our DFT code", "known_error": "In our tests on 61 crystals, our DFT code and VASP agreed within 0.05 eV on a centre and 1 point on a share nine times in ten, but another choice of orbitals often changes a share by 10 to 60% of itself, and typically moves a centre by 0.1 eV, or by 0.3 for an early metal's d and 0.7 for a metal's p."}, "notes": ["Our DFT code projects the states on free atoms' orbitals, made orthogonal by Löwdin's method, and our own script averages over energy, so counts and shares are approximate.", "A shell's centre is the mean energy of the middle 80% of its filled states, over all its element's atoms, and its marks are the means around their 10% and 90% points. Its count includes its share of the bonds, so a formally empty shell has one too.", "Energies are from the valence-band top, and states are counted down to −17 eV. A shell may have gaps between its marks, so its centre is a mean and needn't be a level. Weight in a distant band can pull a mark far out, and the centre too.", "The shares of the highest filled and the lowest empty state are means over any states that are degenerate with them. Those within 0.3 eV can differ, since a flatter band nearby can outweigh that state.", "The empty d shell of Ba is projected on for the shares, and not for the counts.", "The d shell of Ba is wide enough to take in part of the neighbours' states, so its weight in the filled states can be too high.", "These states are calculated without spin–orbit coupling, which would split Ba 5p, Hg 5d and I 5p.", "The remaining notes are on the crystal's structure and ground state.", "The gap of a halide in r²SCAN+rVV10 is typically 25 to 35% too narrow, by our tests.", "With spin–orbit coupling a gap in r²SCAN+rVV10 is usually too narrow, so it needn't be nearer the real one than the gap without."], "caution": "Some of these results are doubtful; see the notes after them.", "values": {"filled_shells": {"Ba 5p": {"electrons_per_atom": 6.0, "centre_eV": -12.26, "lower_mark_eV": -12.5, "upper_mark_eV": -11.3}, "Hg 5d": {"electrons_per_atom": 10.0, "centre_eV": -5.87, "lower_mark_eV": -6.0, "upper_mark_eV": -5.1}, "I 5p": {"electrons_per_atom": 5.6, "centre_eV": -1.05, "lower_mark_eV": -2.8, "upper_mark_eV": -0.2}}, "shares_within_0.3_eV_of_the_valence_band_top_percent": {"I 5p": 93, "Hg 5d": 4, "Ba 5d": 2, "the rest": 2}, "shares_within_0.3_eV_of_the_conduction_band_bottom_percent": {"I 5p": 28, "Ba 5d": 12, "the rest": 60}, "shares_of_the_highest_filled_state_percent": {"I 5p": 95, "Hg 5d": 3, "Ba 5d": 1, "the rest": 2}, "shares_of_the_lowest_empty_state_percent": {"I 5p": 24, "Ba 5d": 11, "the rest": 65}}, "structure": {"origin_choice": 2, "cell": {"a": 11.003, "c": 9.768}, "sites": [["Ba", "4a", 0, 0.75, 0.125], ["Hg", "4b", 0, 0.25, 0.375], ["I", "16h", 0, 0.0634, 0.1792]], "relaxed_in": "r²SCAN+rVV10", "starting_structure": "a calculated one from the Alexandria database"}, "ground_state": {"method": "r²SCAN+rVV10", "program": "our DFT code", "energy_above_hull_meV_per_atom": 83, "magnetic_order": "none"}, "notes_on_the_results": {"notes": ["The highest energy at which Ba 5p holds most of the states is −12.21 eV, and the next band begins 0.35 eV above that.", "The rest of the states lies in shells that aren't named, such as most elements' outer s, or in no orbital, as between the atoms. At the conduction-band bottom it is so large that the named shells are a poor description. Most metals' empty p shells aren't projected on, so their neighbours' counts and shares take in part of that weight."]}, "run_times": {"this_property": ["Our DFT code, r²SCAN+rVV10 single point with density of states, 2 runs (12 atoms, 4×4×4 k-mesh, 8×8×8 k-mesh for the density of states): 53 to 57 s each on 16 vCPUs (Intel Xeon).", "Of these, the runs added for the analysis of the shells (methods run: r²SCAN+rVV10) used 15 vCPU-minutes.", "Of these, the runs added for the analysis of the band edges (methods run: r²SCAN+rVV10) used 14 vCPU-minutes.", "A calculation may also rest on runs that weren't added for it."]}}